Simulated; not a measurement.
{"formula": "C7H5Cl5OTi", "space_group": "P-1", "property": "band gap", "method": {"name": "HSE06, without phonons or spin–orbit coupling, but for the values that name the coupling", "program": "dft", "known_error": ""}, "notes": ["Coordinates of k are in the reciprocal axes of the conventional cell."], "structure": {"cell": {"a": 8.116, "b": 8.806, "c": 9.329, "alpha": 64.35, "beta": 77.73, "gamma": 72.7}, "sites": [["Ti", "2i", 0.0541, 0.3137, 0.4308], ["H", "2i", 0.1226, 0.7421, 0.0618], ["H", "2i", 0.1557, 1.0139, 0.829], ["H", "2i", 0.2978, 0.1255, 0.1283], ["H", "2i", 0.3296, 0.3961, 0.8953], ["H", "2i", 0.4457, 0.0798, 0.7364], ["C", "2i", 0.2484, 0.7726, 0.0187], ["C", "2i", 0.2675, 0.9243, 0.8898], ["C", "2i", 0.3631, 0.5041, 0.2364], ["C", "2i", 0.3938, 0.657, 0.0976], ["C", "2i", 0.4243, 0.1547, 0.086], ["C", "2i", 0.4309, 0.9608, 0.8377], ["C", "2i", 0.4418, 0.3063, 0.9556], ["O", "2i", 0.2227, 0.4647, 0.2733], ["Cl", "2i", 0.0278, 0.6891, 0.7817], ["Cl", "2i", 0.143, 0.392, 0.6253], ["Cl", "2i", 0.1457, 0.8068, 0.3841], ["Cl", "2i", 0.2705, 0.0814, 0.4854], ["Cl", "2i", 0.4688, 0.6232, 0.6454]], "relaxed_in": "r²SCAN+rVV10", "starting_structure": "a measured one from the Crystallography Open Database"}, "values": {"band_gap_eV": 3.07, "gap_type": "direct", "valence_top_at": "zone-boundary point k = (0, 0.5, 0.5)", "conduction_bottom_at": "zone-boundary point k = (0, 0.5, 0.5)", "least_direct_gap_eV": 3.07, "band_gap_with_spin_orbit_eV": 3.06}, "ground_state": {"method": "r²SCAN+rVV10", "program": "dft", "energy_above_hull_meV_per_atom": 150, "band_gap_eV": 2.27, "magnetic_order": "none"}, "notes_on_the_results": {"notes": ["The gap with spin–orbit coupling is HSE06's, less the 0.01 eV that the coupling takes from the gap in r²SCAN on this structure."]}, "run_times": {"this_property": ["HSE06 single point with band energies (38 atoms, 3×3×3 k-mesh, bands at 8 k-points): 33 s on 32 vCPUs (AMD EPYC).", "r²SCAN single point, 2 runs (38 atoms): 8 s (3×3×3 k-mesh) and 22 s (80 k-points) on 16 vCPUs (AMD EPYC).", "r²SCAN single point with band energies, 3 runs (38 atoms, 3×3×3 k-mesh): from 12 s (bands at 15 k-points) to 23 s (bands at 93 k-points) on 16 vCPUs (AMD EPYC), summing to 49 s.", "r²SCAN+SOC single point with band energies (38 atoms, 3×3×3 k-mesh, with a search for the band edges over many further k-points): 28 s on 16 vCPUs (AMD EPYC).", "Together these used 46 vCPU-minutes.", "Of these, the runs added for a study of the band edges with spin–orbit coupling (methods run: r²SCAN, r²SCAN+SOC) used 29 vCPU-minutes.", "A calculation may also rest on runs that weren't added for it."]}}